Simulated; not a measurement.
{"material": "ScAs on GaN(000-1)", "family": "contacts to nitride semiconductors", "design": {"semiconductor": "GaN", "face": "(000-1)", "contact": "ScAs"}, "name": "ScAs on GaN(000-1)", "semiconductor": "GaN", "semiconductor_face": "(000-1)", "contact": "ScAs", "contact_structure": "rock salt", "contact_space_group": "Fm-3m", "spin": "none, so any magnetic order is left out", "terminating_element": null, "segregated_element": null, "method": "Periodic cells of alternating semiconductor and contact, each with two interfaces and its own orientation of the contact, which takes the strain. The learned potential PET-MAD chose each cell's endings and arrangement. Our DFT code then relaxed all but the semiconductor's middle in r²SCAN (PAW, 480 eV). A barrier joins r²SCAN's Fermi level to the bulk's HSE06 band edges through the electrostatic potential in that middle, with spin–orbit coupling in the valence edge. It is the named face's, and the interface energy is the mean of that face's and the opposite one's. The interface energy is against the bulk semiconductor and the strained contact, whose strain energy is the learned potential's, at the chemical potentials given, which are in the middle of any range that is left free, and against the pure element for any added atoms. That with no reservoir has each cell at the potentials that favour it least, of those that the two crystals allow. A relaxation has settled once its forces are under 0.12 eV/Å and the next step promises under 0.03 eV, or once they are under 0.35 eV/Å and two steps have gained under 0.03 eV.", "check_against_measurements": {"summary": "This method failed its comparison with measurements on such contacts. Against published electron barriers of 13 contacts on GaN and AlN, it was 1.16 eV off (root mean square), though studies of n-type and p-type layers differ by more than that among themselves. Within one study, the difference between two contacts was 1.00 eV off, which is worse than the 0.42 eV of predicting none. AlGaN₂, BN, most compounds and interface energies are unchecked. That comparison came before the search was made to favour stoichiometric faces, and a rerun of most of its cases was still worse than predicting none. The calculated gaps of GaN and AlN are 3.15 and 5.61 eV, against a measured 3.43 (Liu et al., MRS Proceedings) and 6.02 (Physical Review B 82, 075208, 2010). So these values are this method's, and aren't known to be a real contact's.", "properties": {}}, "notes": ["with one cell, the barrier is that of the arrangement found, and another search could give a different one", "on this polar face the barrier is rough, as the potential's slope in the semiconductor's middle is followed in a straight line to the face", "arsenic's chemical potential is against its layers as r²SCAN relaxed them, which lie much further apart than in grey arsenic", "every interface is clean and at 0 K; the search lets the outer 3 to 4 Å of each crystal mix, which for a reactive metal can take up most or all of the contact, as that may be only 11 Å thick", "the search is short and can miss the lowest arrangement, and the barriers have no image lowering or band bending", "the k-mesh is shifted to leave out the zone's centre, so states at a band's very edge aren't sampled; a negative barrier means that the Fermi level lies in the band, and its size is rough", "VASP supplied the band edges' small steps from the k-mesh to the true extrema, and the spin–orbit shift", "in choosing the cells, any more or less N than a stoichiometric face has was priced at whichever end of the semiconductor's range of chemical potentials favours it least", "the search could add or remove outer atoms, so the element that meets the contact needn't be the one that usually ends this face"], "caution": "Some of these results are doubtful; see the notes after them.", "electron_barrier_eV": -0.3, "hole_barrier_eV": 3.46, "hse06_band_gap_eV": 3.15, "interface_energy_J_per_m2": 1.31, "interface_energy_with_no_reservoir_J_per_m2": 3.08, "values_are": "means over the cells", "cells_without_a_result": 0, "barrier_standard_error_eV": 0.27, "barrier_standard_error_is": "from the 0.27 eV by which such a contact's cells usually scatter", "chemical_potentials_against_the_elements_eV": {"Ga": -0.65, "N": -0.65, "Sc": -1.61, "As": -1.61}, "cells": [{"contact_face": "(111)", "contact_strains_percent": [-4.9, -4.9], "area_angstrom2": 35.2, "formula": "As12Ga34N36Sc16", "electron_barrier_eV": -0.3, "hole_barrier_eV": 3.46, "interface_energy_J_per_m2": 1.31, "rough_electron_barrier_at_the_opposite_face_eV": 2.42, "depth_of_the_deepest_atom_whose_bonding_differs_from_the_bulks_angstrom": 5.2, "k_mesh": [6, 6, 1], "largest_force_eV_per_angstrom": 0.073, "relaxation_settled": true, "thickest_mixed_layer_angstrom": 0.9, "contact_atoms": 28, "contact_atoms_over_3.6_angstrom_from_the_semiconductors": 18, "structure_from_the_learned_potential": {"lattice_angstrom": [[6.377, 0.0, 0.0], [3.188, 5.523, 0.0], [-0.81, 1.836, 38.807]], "species": ["Sc", "Sc", "Sc", "As", "As", "As", "Sc", "Sc", "Sc", "N", "N", "N", "N", "Ga", "Ga", "Ga", "Ga", "N", "N", "N", "Ga", "Ga", "Ga", "N", "Ga", "Ga", "Ga", "Ga", "N", "N", "N", "N", "Ga", "Ga", "Ga", "Ga", "N", "N", "N", "N", "Ga", "Ga", "Ga", "Ga", "N", "N", "N", "N", "Ga", "Ga", "Ga", "Ga", "N", "N", "N", "N", "Ga", "Ga", "Ga", "Ga", "N", "N", "N", "N", "Ga", "Ga", "Ga", "Ga", "N", "N", "N", "N", "Ga", "Sc", "Ga", "Ga", "N", "N", "N", "N", "Sc", "Sc", "Sc", "As", "As", "As", "Sc", "Sc", "Sc", "As", "As", "As", "Sc", "Sc", "Sc", "As", "As", "As"], "cartesian_positions_angstrom": [[7.815, 4.307, -16.348], [4.658, 2.444, -16.341], [7.819, 0.612, -16.339], [9.921, 4.225, -14.733], [3.507, 0.647, -14.731], [6.87, 2.479, -14.622], [5.666, 0.584, -13.401], [5.587, 4.218, -13.044], [8.943, 2.227, -12.177], [4.393, 3.131, -11.646], [2.598, 0.21, -11.574], [5.834, 0.323, -11.373], [7.501, 3.077, -10.911], [4.199, -0.485, -10.718], [5.765, 2.153, -10.712], [4.219, 4.911, -10.69], [7.454, 3.087, -8.796], [4.245, 4.903, -8.789], [5.725, 2.141, -8.79], [7.388, 5.056, -8.791], [5.851, 0.316, -8.026], [2.614, 0.262, -7.889], [4.282, 3.128, -7.883], [2.383, 2.311, -7.639], [-0.08, 0.048, -5.58], [1.728, 2.687, -5.587], [3.158, -0.045, -5.515], [4.808, 2.809, -5.514], [4.713, 0.959, -4.843], [6.478, 3.623, -4.905], [1.558, 0.9, -4.857], [3.191, 3.722, -4.857], [4.783, 0.92, -2.917], [6.377, 3.682, -2.917], [1.594, 0.92, -2.917], [3.188, 3.682, -2.917], [0.0, 0.0, -2.277], [1.594, 2.761, -2.277], [3.188, 0.0, -2.277], [4.783, 2.761, -2.277], [0.0, 0.0, -0.32], [1.594, 2.761, -0.32], [3.188, 0.0, -0.32], [4.783, 2.761, -0.32], [4.783, 0.92, 0.32], [6.377, 3.682, 0.32], [1.594, 0.92, 0.32], [3.188, 3.682, 0.32], [4.783, 0.92, 2.277], [6.377, 3.682, 2.277], [1.594, 0.92, 2.277], [3.188, 3.682, 2.277], [0.0, 0.0, 2.917], [1.594, 2.761, 2.917], [3.188, 0.0, 2.917], [4.783, 2.761, 2.917], [-0.002, 0.002, 4.852], [1.601, 2.768, 4.854], [3.19, 0.0, 4.865], [4.781, 2.765, 4.855], [4.789, 0.927, 5.511], [6.379, 3.672, 5.509], [1.586, 0.927, 5.501], [3.191, 3.689, 5.539], [1.583, 0.926, 7.421], [6.376, 3.664, 7.435], [4.78, 0.929, 7.439], [3.202, 3.699, 7.478], [6.366, 5.518, 8.017], [1.607, 2.755, 8.135], [4.787, 2.76, 8.151], [6.376, 0.028, 8.164], [1.658, 2.775, 10.051], [6.271, 5.456, 10.053], [4.771, 2.725, 10.091], [6.313, 0.065, 10.103], [3.214, 3.732, 10.75], [4.73, 0.934, 10.858], [6.393, 3.538, 10.847], [1.496, 0.962, 11.027], [6.942, 2.312, 12.51], [3.898, 4.318, 12.671], [3.848, 0.64, 12.791], [2.725, 2.492, 14.17], [5.985, 4.262, 14.231], [5.971, 0.584, 14.241], [4.884, 2.458, 15.894], [1.724, 0.606, 15.911], [8.08, 4.285, 15.925], [7.013, 2.442, 17.509], [3.836, 4.29, 17.514], [3.834, 0.616, 17.517], [5.956, 0.606, 19.176], [2.764, 2.453, 19.175], [5.962, 4.29, 19.178], [8.083, 4.291, 20.819], [1.701, 0.605, 20.81], [4.894, 2.451, 20.798]]}, "structure_relaxed_in_r2scan": {"lattice_angstrom": [[6.377, 0.0, 0.0], [3.188, 5.523, 0.0], [-0.801, 1.847, 38.8]], "species": ["Sc", "Sc", "Sc", "As", "As", "As", "Sc", "Sc", "Sc", "N", "N", "N", "N", "Ga", "Ga", "Ga", "Ga", "N", "N", "N", "Ga", "Ga", "Ga", "N", "Ga", "Ga", "Ga", "Ga", "N", "N", "N", "N", "Ga", "Ga", "Ga", "Ga", "N", "N", "N", "N", "Ga", "Ga", "Ga", "Ga", "N", "N", "N", "N", "Ga", "Ga", "Ga", "Ga", "N", "N", "N", "N", "Ga", "Ga", "Ga", "Ga", "N", "N", "N", "N", "Ga", "Ga", "Ga", "Ga", "N", "N", "N", "N", "Ga", "Sc", "Ga", "Ga", "N", "N", "N", "N", "Sc", "Sc", "Sc", "As", "As", "As", "Sc", "Sc", "Sc", "As", "As", "As", "Sc", "Sc", "Sc", "As", "As", "As"], "cartesian_positions_angstrom": [[7.798, 4.331, -16.336], [4.65, 2.45, -16.333], [7.795, 0.613, -16.342], [9.9, 4.242, -14.724], [3.479, 0.653, -14.731], [6.863, 2.486, -14.631], [5.638, 0.614, -13.403], [5.57, 4.216, -13.038], [8.923, 2.234, -12.196], [4.364, 3.131, -11.652], [2.572, 0.232, -11.57], [5.802, 0.329, -11.379], [7.475, 3.093, -10.92], [4.172, -0.466, -10.71], [5.744, 2.156, -10.721], [4.186, 4.918, -10.719], [7.437, 3.085, -8.794], [4.214, 4.901, -8.821], [5.716, 2.135, -8.786], [7.372, 5.048, -8.764], [5.841, 0.313, -8.015], [2.569, 0.258, -7.936], [4.272, 3.136, -7.922], [2.391, 2.293, -7.652], [-0.079, 0.053, -5.608], [1.743, 2.684, -5.6], [3.154, -0.05, -5.476], [4.813, 2.82, -5.496], [4.713, 0.96, -4.844], [6.491, 3.62, -4.886], [1.56, 0.903, -4.855], [3.196, 3.732, -4.856], [4.783, 0.92, -2.917], [6.377, 3.682, -2.917], [1.594, 0.92, -2.917], [3.188, 3.682, -2.917], [0.0, 0.0, -2.277], [1.594, 2.761, -2.277], [3.188, 0.0, -2.277], [4.783, 2.761, -2.277], [0.0, 0.0, -0.32], [1.594, 2.761, -0.32], [3.188, 0.0, -0.32], [4.783, 2.761, -0.32], [4.783, 0.92, 0.32], [6.377, 3.682, 0.32], [1.594, 0.92, 0.32], [3.188, 3.682, 0.32], [4.783, 0.92, 2.277], [6.377, 3.682, 2.277], [1.594, 0.92, 2.277], [3.188, 3.682, 2.277], [0.0, 0.0, 2.917], [1.594, 2.761, 2.917], [3.188, 0.0, 2.917], [4.783, 2.761, 2.917], [-0.001, 0.001, 4.853], [1.601, 2.765, 4.855], [3.19, -0.002, 4.865], [4.782, 2.763, 4.857], [4.788, 0.924, 5.509], [6.381, 3.671, 5.51], [1.588, 0.925, 5.502], [3.192, 3.688, 5.536], [1.582, 0.922, 7.431], [6.376, 3.659, 7.444], [4.779, 0.923, 7.447], [3.199, 3.693, 7.486], [6.366, 5.512, 8.019], [1.607, 2.751, 8.13], [4.784, 2.754, 8.138], [6.374, 0.021, 8.153], [1.652, 2.771, 10.068], [6.263, 5.452, 10.068], [4.77, 2.722, 10.105], [6.316, 0.06, 10.12], [3.212, 3.727, 10.747], [4.727, 0.925, 10.845], [6.392, 3.545, 10.836], [1.499, 0.967, 11.0], [6.924, 2.317, 12.558], [3.902, 4.302, 12.704], [3.883, 0.685, 12.822], [2.71, 2.493, 14.198], [6.004, 4.287, 14.238], [5.985, 0.579, 14.268], [4.88, 2.47, 15.918], [1.734, 0.607, 15.932], [8.083, 4.3, 15.952], [7.007, 2.458, 17.508], [3.84, 4.304, 17.534], [3.83, 0.634, 17.532], [5.951, 0.62, 19.192], [2.764, 2.472, 19.187], [5.961, 4.304, 19.191], [8.076, 4.312, 20.82], [1.697, 0.626, 20.802], [4.884, 2.472, 20.789]]}}], "notes_on_the_results": {"notes": ["in cell 1 one or more of the contact's atoms have at least four N neighbours, as in their nitride, which the mixed layer's thickness can miss; the barrier is that of this reacted interface", "at electron barriers under 0.29 eV the Fermi level is inside r²SCAN's own conduction band, whose electrons may hold the barrier up", "the search could add or remove atoms at the chemical potentials given, as if from a reservoir, and the interface energy includes what that gained; had the two crystals been their only source, with pure elements left over, the same cells would give 3.08 J/m², or less if those elements reacted in turn"]}, "run_times": ["structure search with the learned potential PET-MAD, 2 runs (98 to 119 atoms): 399 to 654 s each on 16 vCPUs (AMD EPYC).", "r²SCAN relaxation in our DFT code (98 atoms): 114 s on 16 vCPUs (Intel Xeon).", "r²SCAN single point in our DFT code (98 atoms): 584 s on 16 vCPUs (Intel Xeon)."]}